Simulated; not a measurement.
{"material": "amorphous Al₀.₈Sn₀.₂O₁.₃₇N₀.₁₅ on GaN", "family": "amorphous insulators on GaN and silicon carbide", "design": {"channel": "GaN", "host": "Al", "guest": "Sn", "share": 0.2, "nitrogen": 0.1}, "what": "one periodic stack of amorphous Al₀.₈Sn₀.₂O₁.₃₇N₀.₁₅ and GaN(0001), with two interfaces", "formula": "Al40Ga120Sn10H18N128O77", "method": "Quenched from the melt with the learned potential PET-MAD, and partly relaxed in r²SCAN with the channel's inner planes held. The barriers use this stack's line-up, HSE06 edges for the channel, and dielectric-dependent PBE0 edges for the vibrating glass. The channel is two mirrored halves, whose backs are capped with hydrogen and face each other across a gap.", "check_against_measurements": {"summary": "Barriers for holes were compared with 18 photoemission values from three groups, mostly of simple oxides on GaN. A change of insulator within one group's values was 0.63 eV off, against 1.03 eV for predicting no change, but among the metal oxides alone it was hardly better than predicting no change. Barriers for electrons failed the same check (1.6 eV off, no better than no change), and oxynitrides, the interface's own dipole and the other properties are unchecked.", "properties": {"barrier for holes": {"bar": "missed, with an error in a change of 0.63 eV, where 0.5 was allowed and predicting no change gives 1.03", "least_change_taken_as_resolved": "0.65 eV"}}, "failed": {"barrier for electrons": "an error in a change of 1.63 eV, against a bar of 0.50 and 1.60 for predicting no change"}}, "known_limit": "Against 12 measured cases on GaN and SiC, ten of this method's conduction edges were within about 0.8 eV, as often high as low. MgO's was about 3 eV too low, and that of an oxide of Al and Ti 1.5 eV too high. So a change in the barrier for electrons between insulators was no better than predicting none.", "caveats": ["By our own rule, a cell is partly crystallised if its cations' strongest Bragg peak is over half a perfect crystal's. Glassy ones have 0.15 to 0.4 of it, and some lie between.", "The hybrid's gaps of these glasses can miss those of real films by about 2 eV either way. Silica's is 9.9 eV against a measured 8.9 (Afanas'ev and Stesmans, 2000), and MgO's barriers on GaN are 2.3 eV for holes and 0.1 for electrons, against a measured 1.2 and 2.8 (Supardan and colleagues, 2019)."], "against_photoemission": "This very pair wasn't compared. In the check's Al₂O₃ on GaN, the insulator's conduction edge over the channel's valence edge is 0.13 eV above the median of 3 series of measurements (whose values span 0.8 eV), and the barrier for holes is within 0.1 eV of the median of 2 series of measurements (whose values span 0.8 eV). Nitrogen moves the valence edge, and this design may miss by another amount.", "quench_ps": 13.8, "partly_crystallised": false, "strongest_bragg_peak_of_the_cations": 0.176, "barriers_ev": {"electrons": 0.535, "holes": 1.165}, "r2scan_gap_at_one_k_point_ev": 1.632, "largest_force_left_ev_angstrom": 0.074, "structure_from_learned_potential": {"lattice_angstrom": [[9.567, 5.524, 0.0], [-9.567, 5.524, 0.0], [0.0, 0.0, 45.908]], "sites_fractional": [["Ga", 0.0002, 0.5015, 0.6103], ["Ga", 0.1671, 0.8341, 0.6086], ["Ga", 0.0033, 0.005, 0.6109], ["Ga", 0.1646, 0.3382, 0.612], ["Ga", 0.3308, 0.6677, 0.6118], ["Ga", 0.3383, 0.1742, 0.6109], ["Ga", 0.5066, 0.5022, 0.6116], ["Ga", 0.6633, 0.8353, 0.6117], ["Ga", 0.5074, 0.0079, 0.6116], ["Ga", 0.669, 0.3386, 0.6079], ["Ga", 0.8333, 0.6769, 0.6117], ["Ga", 0.8348, 0.1714, 0.6098], ["N", 0.167, 0.666, 0.5957], ["N", 0.3388, 0.0067, 0.5981], ["N", 0.169, 0.1723, 0.5978], ["N", 0.3365, 0.5013, 0.5991], ["N", 0.4974, 0.8357, 0.5977], ["N", 0.501, 0.3367, 0.5957], ["N", 0.6658, 0.6718, 0.5968], ["N", 0.8332, 0.0009, 0.5984], ["N", 0.6695, 0.1713, 0.5953], ["N", 0.8361, 0.5098, 0.5977], ["N", 0.9992, 0.8395, 0.5959], ["N", 0.0023, 0.3369, 0.596], ["Ga", 0.167, 0.6661, 0.5541], ["Ga", 0.3349, 0.0014, 0.555], ["Ga", 0.167, 0.1675, 0.555], ["Ga", 0.3338, 0.5, 0.5555], ["Ga", 0.4993, 0.8334, 0.555], ["Ga", 0.4996, 0.3338, 0.5539], ["Ga", 0.6667, 0.6673, 0.5547], ["Ga", 0.8333, 0.9997, 0.5551], ["Ga", 0.6667, 0.1666, 0.5538], ["Ga", 0.8344, 0.5022, 0.5547], ["Ga", 0.9993, 0.834, 0.5542], ["Ga", 0.0006, 0.3339, 0.5542], ["N", 0.0, 0.5, 0.5407], ["N", 0.1667, 0.8333, 0.5407], ["N", 0.0, 0.0, 0.5407], ["N", 0.1667, 0.3333, 0.5407], ["N", 0.3333, 0.6667, 0.5407], ["N", 0.3333, 0.1667, 0.5407], ["N", 0.5, 0.5, 0.5407], ["N", 0.6667, 0.8333, 0.5407], ["N", 0.5, 0.0, 0.5407], ["N", 0.6667, 0.3333, 0.5407], ["N", 0.8333, 0.6667, 0.5407], ["N", 0.8333, 0.1667, 0.5407], ["Ga", 0.0, 0.5, 0.498], ["Ga", 0.1667, 0.8333, 0.498], ["Ga", 0.0, 0.0, 0.498], ["Ga", 0.1667, 0.3333, 0.498], ["Ga", 0.3333, 0.6667, 0.498], ["Ga", 0.3333, 0.1667, 0.498], ["Ga", 0.5, 0.5, 0.498], ["Ga", 0.6667, 0.8333, 0.498], ["Ga", 0.5, 0.0, 0.498], ["Ga", 0.6667, 0.3333, 0.498], ["Ga", 0.8333, 0.6667, 0.498], ["Ga", 0.8333, 0.1667, 0.498], ["N", 0.1667, 0.6667, 0.4841], ["N", 0.3333, 1.0, 0.4841], ["N", 0.1667, 0.1667, 0.4841], ["N", 0.3333, 0.5, 0.4841], ["N", 0.5, 0.8333, 0.4841], ["N", 0.5, 0.3333, 0.4841], ["N", 0.6667, 0.6667, 0.4841], ["N", 0.8333, 1.0, 0.4841], ["N", 0.6667, 0.1667, 0.4841], ["N", 0.8333, 0.5, 0.4841], ["N", 0.0, 0.8333, 0.4841], ["N", 1.0, 0.3333, 0.4841], ["Ga", 0.1667, 0.6667, 0.4415], ["Ga", 0.3333, 1.0, 0.4415], ["Ga", 0.1667, 0.1667, 0.4415], ["Ga", 0.3333, 0.5, 0.4415], ["Ga", 0.5, 0.8333, 0.4415], ["Ga", 0.5, 0.3333, 0.4415], ["Ga", 0.6667, 0.6667, 0.4415], ["Ga", 0.8333, 1.0, 0.4415], ["Ga", 0.6667, 0.1667, 0.4415], ["Ga", 0.8333, 0.5, 0.4415], ["Ga", 0.0, 0.8333, 0.4415], ["Ga", 1.0, 0.3333, 0.4415], ["N", 0.0, 0.5, 0.4275], ["N", 0.1667, 0.8333, 0.4275], ["N", 0.0, 0.0, 0.4275], ["N", 0.1667, 0.3333, 0.4275], ["N", 0.3333, 0.6667, 0.4275], ["N", 0.3333, 0.1667, 0.4275], ["N", 0.5, 0.5, 0.4275], ["N", 0.6667, 0.8333, 0.4275], ["N", 0.5, 0.0, 0.4275], ["N", 0.6667, 0.3333, 0.4275], ["N", 0.8333, 0.6667, 0.4275], ["N", 0.8333, 0.1667, 0.4275], ["Ga", 0.0, 0.5, 0.3849], ["Ga", 0.1667, 0.8333, 0.3849], ["Ga", 0.0, 0.0, 0.3849], ["Ga", 0.1667, 0.3333, 0.3849], ["Ga", 0.3333, 0.6667, 0.3849], ["Ga", 0.3333, 0.1667, 0.3849], ["Ga", 0.5, 0.5, 0.3849], ["Ga", 0.6667, 0.8333, 0.3849], ["Ga", 0.5, 0.0, 0.3849], ["Ga", 0.6667, 0.3333, 0.3849], ["Ga", 0.8333, 0.6667, 0.3849], ["Ga", 0.8333, 0.1667, 0.3849], ["N", 0.1667, 0.6667, 0.3709], ["N", 0.3333, 1.0, 0.3709], ["N", 0.1667, 0.1667, 0.3709], ["N", 0.3333, 0.5, 0.3709], ["N", 0.5, 0.8333, 0.3709], ["N", 0.5, 0.3333, 0.3709], ["N", 0.6667, 0.6667, 0.3709], ["N", 0.8333, 1.0, 0.3709], ["N", 0.6667, 0.1667, 0.3709], ["N", 0.8333, 0.5, 0.3709], ["N", 0.0, 0.8333, 0.3709], ["N", 1.0, 0.3333, 0.3709], ["H", 0.3333, 1.0, 0.3487], ["H", 0.1667, 0.1667, 0.3487], ["H", 0.3333, 0.5, 0.3487], ["H", 0.5, 0.8333, 0.3487], ["H", 0.6667, 0.6667, 0.3487], ["H", 0.6667, 0.1667, 0.3487], ["H", 0.8333, 0.5, 0.3487], ["H", 0.0, 0.8333, 0.3487], ["H", 1.0, 0.3333, 0.3487], ["Ga", 0.0047, 0.5039, 0.0003], ["Ga", 0.1713, 0.8348, 0.0017], ["Ga", 0.9993, 0.9975, 0.9992], ["Ga", 0.1671, 0.3289, 0.0021], ["Ga", 0.339, 0.6623, 0.9988], ["Ga", 0.3419, 0.1599, 0.9985], ["Ga", 0.5018, 0.4885, 0.0001], ["Ga", 0.6661, 0.8315, 0.9978], ["Ga", 0.4962, 0.9904, 0.0015], ["Ga", 0.6733, 0.3337, 0.9995], ["Ga", 0.831, 0.6692, 0.0009], ["Ga", 0.8391, 0.1704, 0.9977], ["N", 0.1752, 0.668, 0.0139], ["N", 0.3354, 0.9978, 0.0159], ["N", 0.1715, 0.161, 0.0127], ["N", 0.3362, 0.494, 0.0141], ["N", 0.5034, 0.8268, 0.0146], ["N", 0.5048, 0.3266, 0.0145], ["N", 0.6616, 0.6629, 0.0131], ["N", 0.8322, 0.0001, 0.013], ["N", 0.6684, 0.1626, 0.0119], ["N", 0.8341, 0.5024, 0.0143], ["N", 0.0, 0.8331, 0.0146], ["N", 0.002, 0.3343, 0.0144], ["Ga", 0.1684, 0.6669, 0.0563], ["Ga", 0.3336, 0.0002, 0.0573], ["Ga", 0.1677, 0.1651, 0.0559], ["Ga", 0.334, 0.4998, 0.0565], ["Ga", 0.5006, 0.8318, 0.0565], ["Ga", 0.5005, 0.332, 0.0565], ["Ga", 0.6655, 0.6665, 0.0561], ["Ga", 0.8327, 0.0, 0.0557], ["Ga", 0.6673, 0.1663, 0.0557], ["Ga", 0.8332, 0.5004, 0.0565], ["Ga", 0.0, 0.8337, 0.0567], ["Ga", 0.9998, 0.3332, 0.0566], ["N", 0.0, 0.5, 0.0705], ["N", 0.1667, 0.8333, 0.0705], ["N", 0.0, 0.0, 0.0705], ["N", 0.1667, 0.3333, 0.0705], ["N", 0.3333, 0.6667, 0.0705], ["N", 0.3333, 0.1667, 0.0705], ["N", 0.5, 0.5, 0.0705], ["N", 0.6667, 0.8333, 0.0705], ["N", 0.5, 0.0, 0.0705], ["N", 0.6667, 0.3333, 0.0705], ["N", 0.8333, 0.6667, 0.0705], ["N", 0.8333, 0.1667, 0.0705], ["Ga", 0.0, 0.5, 0.1131], ["Ga", 0.1667, 0.8333, 0.1131], ["Ga", 0.0, 0.0, 0.1131], ["Ga", 0.1667, 0.3333, 0.1131], ["Ga", 0.3333, 0.6667, 0.1131], ["Ga", 0.3333, 0.1667, 0.1131], ["Ga", 0.5, 0.5, 0.1131], ["Ga", 0.6667, 0.8333, 0.1131], ["Ga", 0.5, 0.0, 0.1131], ["Ga", 0.6667, 0.3333, 0.1131], ["Ga", 0.8333, 0.6667, 0.1131], ["Ga", 0.8333, 0.1667, 0.1131], ["N", 0.1667, 0.6667, 0.1271], ["N", 0.3333, 1.0, 0.1271], ["N", 0.1667, 0.1667, 0.1271], ["N", 0.3333, 0.5, 0.1271], ["N", 0.5, 0.8333, 0.1271], ["N", 0.5, 0.3333, 0.1271], ["N", 0.6667, 0.6667, 0.1271], ["N", 0.8333, 1.0, 0.1271], ["N", 0.6667, 0.1667, 0.1271], ["N", 0.8333, 0.5, 0.1271], ["N", 0.0, 0.8333, 0.1271], ["N", 1.0, 0.3333, 0.1271], ["Ga", 0.1667, 0.6667, 0.1697], ["Ga", 0.3333, 1.0, 0.1697], ["Ga", 0.1667, 0.1667, 0.1697], ["Ga", 0.3333, 0.5, 0.1697], ["Ga", 0.5, 0.8333, 0.1697], ["Ga", 0.5, 0.3333, 0.1697], ["Ga", 0.6667, 0.6667, 0.1697], ["Ga", 0.8333, 1.0, 0.1697], ["Ga", 0.6667, 0.1667, 0.1697], ["Ga", 0.8333, 0.5, 0.1697], ["Ga", 0.0, 0.8333, 0.1697], ["Ga", 1.0, 0.3333, 0.1697], ["N", 0.0, 0.5, 0.1837], ["N", 0.1667, 0.8333, 0.1837], ["N", 0.0, 0.0, 0.1837], ["N", 0.1667, 0.3333, 0.1837], ["N", 0.3333, 0.6667, 0.1837], ["N", 0.3333, 0.1667, 0.1837], ["N", 0.5, 0.5, 0.1837], ["N", 0.6667, 0.8333, 0.1837], ["N", 0.5, 0.0, 0.1837], ["N", 0.6667, 0.3333, 0.1837], ["N", 0.8333, 0.6667, 0.1837], ["N", 0.8333, 0.1667, 0.1837], ["Ga", 0.0, 0.5, 0.2263], ["Ga", 0.1667, 0.8333, 0.2263], ["Ga", 0.0, 0.0, 0.2263], ["Ga", 0.1667, 0.3333, 0.2263], ["Ga", 0.3333, 0.6667, 0.2263], ["Ga", 0.3333, 0.1667, 0.2263], ["Ga", 0.5, 0.5, 0.2263], ["Ga", 0.6667, 0.8333, 0.2263], ["Ga", 0.5, 0.0, 0.2263], ["Ga", 0.6667, 0.3333, 0.2263], ["Ga", 0.8333, 0.6667, 0.2263], ["Ga", 0.8333, 0.1667, 0.2263], ["N", 0.1667, 0.6667, 0.2402], ["N", 0.3333, 1.0, 0.2402], ["N", 0.1667, 0.1667, 0.2402], ["N", 0.3333, 0.5, 0.2402], ["N", 0.5, 0.8333, 0.2402], ["N", 0.5, 0.3333, 0.2402], ["N", 0.6667, 0.6667, 0.2402], ["N", 0.8333, 1.0, 0.2402], ["N", 0.6667, 0.1667, 0.2402], ["N", 0.8333, 0.5, 0.2402], ["N", 0.0, 0.8333, 0.2402], ["N", 1.0, 0.3333, 0.2402], ["H", 0.3333, 1.0, 0.2625], ["H", 0.1667, 0.1667, 0.2625], ["H", 0.3333, 0.5, 0.2625], ["H", 0.5, 0.8333, 0.2625], ["H", 0.6667, 0.6667, 0.2625], ["H", 0.6667, 0.1667, 0.2625], ["H", 0.8333, 0.5, 0.2625], ["H", 0.0, 0.8333, 0.2625], ["H", 1.0, 0.3333, 0.2625], ["O", 0.028, 0.7833, 0.6974], ["O", 0.6169, 0.7925, 0.7517], ["O", 0.4776, 0.6097, 0.6919], ["O", 0.8372, 0.1979, 0.6487], ["O", 0.9387, 0.949, 0.7228], ["N", 0.1328, 0.8198, 0.6474], ["Al", 0.1453, 0.6601, 0.8968], ["O", 0.6355, 0.5181, 0.7616], ["O", 0.6429, 0.1339, 0.8572], ["O", 0.8969, 0.1501, 0.8542], ["O", 0.7864, 0.9194, 0.9046], ["Al", 0.9202, 0.0562, 0.8829], ["O", 0.5495, 0.0421, 0.7522], ["O", 0.5651, 0.4861, 0.84], ["O", 0.9943, 0.9648, 0.8621], ["O", 0.0908, 0.9069, 0.7595], ["O", 0.1295, 0.883, 0.8197], ["O", 0.1471, 0.1937, 0.7592], ["O", 0.6454, 0.8605, 0.8511], ["Al", 0.3471, 0.7438, 0.8046], ["O", 0.2035, 0.1797, 0.7033], ["Al", 0.5768, 0.9143, 0.6745], ["O", 0.552, 0.1948, 0.6939], ["O", 0.132, 0.3096, 0.6531], ["N", 0.1548, 0.5606, 0.703], ["O", 0.2814, 0.0338, 0.911], ["O", 0.5018, 0.3988, 0.7033], ["O", 0.3441, 0.425, 0.9108], ["O", 0.4958, 0.7108, 0.8991], ["Sn", 0.478, 0.8095, 0.9349], ["Al", 0.0003, 0.8469, 0.6645], ["O", 0.8285, 0.3083, 0.6922], ["Al", 0.1361, 0.0461, 0.7816], ["O", 0.4392, 0.232, 0.7468], ["Al", 0.8295, 0.2, 0.7202], ["Al", 0.1644, 0.4804, 0.8459], ["O", 0.0163, 0.0443, 0.808], ["Al", 0.5879, 0.9704, 0.8361], ["O", 0.9383, 0.5278, 0.7956], ["O", 0.6658, 0.8383, 0.9564], ["Al", 0.3383, 0.4521, 0.9466], ["Al", 0.0485, 0.1326, 0.7258], ["O", 0.7946, 0.7928, 0.8047], ["O", 0.3089, 0.1145, 0.7945], ["Al", 0.9462, 0.8622, 0.8263], ["O", 0.1733, 0.3221, 0.9612], ["Al", 0.6655, 0.7773, 0.8816], ["N", 0.4215, 0.8252, 0.6975], ["Al", 0.4511, 0.5196, 0.8216], ["O", 0.5566, 0.2696, 0.9059], ["Al", 0.6046, 0.1448, 0.8968], ["O", 0.336, 0.5053, 0.8493], ["Al", 0.4453, 0.2812, 0.7839], ["O", 0.4771, 0.6794, 0.8044], ["Sn", 0.556, 0.5795, 0.7296], ["O", 0.827, 0.7309, 0.6511], ["Al", 0.2217, 0.3713, 0.7739], ["O", 0.8355, 0.7169, 0.9612], ["O", 0.9773, 0.8467, 0.9174], ["O", 0.797, 0.2461, 0.9011], ["O", 0.6681, 0.9783, 0.7998], ["O", 0.9397, 0.6236, 0.7428], ["Al", 0.5655, 0.1917, 0.7319], ["O", 0.8259, 0.0782, 0.7482], ["Al", 0.7273, 0.1223, 0.7739], ["O", 0.6477, 0.3201, 0.6473], ["Al", 0.0814, 0.7116, 0.8332], ["Al", 0.9695, 0.1678, 0.8188], ["O", 0.5652, 0.032, 0.6505], ["O", 0.1939, 0.5446, 0.8833], ["O", 0.3712, 0.3879, 0.7944], ["Al", 0.9832, 0.8079, 0.7321], ["Sn", 0.9949, 0.7019, 0.9423], ["O", 0.7255, 0.7299, 0.7069], ["Al", 0.3274, 0.9585, 0.94], ["O", 0.0967, 0.433, 0.7671], ["O", 0.7542, 0.4046, 0.861], ["O", 0.9176, 0.6918, 0.8437], ["O", 0.6285, 0.8111, 0.6523], ["Al", 0.6873, 0.207, 0.6674], ["O", 0.1242, 0.3441, 0.8135], ["Al", 0.3205, 0.0062, 0.8221], ["Sn", 0.1145, 0.5982, 0.7445], ["Al", 0.0189, 0.1857, 0.9438], ["O", 0.8835, 0.2204, 0.9575], ["O", 0.3741, 0.6233, 0.9597], ["O", 0.2958, 0.6521, 0.6511], ["Sn", 0.7787, 0.4612, 0.7685], ["O", 0.3456, 0.4388, 0.7413], ["Sn", 0.4509, 0.8463, 0.7397], ["Al", 0.9816, 0.3262, 0.6715], ["O", 0.3471, 0.224, 0.6513], ["Al", 0.6504, 0.6746, 0.6693], ["O", 0.5172, 0.9932, 0.9165], ["O", 0.4229, 0.9053, 0.9663], ["Al", 0.8298, 0.2803, 0.8618], ["N", 0.9448, 0.5735, 0.9045], ["O", 0.0038, 0.4837, 0.6506], ["O", 0.4737, 0.4236, 0.9605], ["Al", 0.357, 0.5457, 0.887], ["O", 0.1568, 0.7815, 0.8696], ["N", 0.4116, 0.9092, 0.8225], ["Al", 0.5207, 0.3335, 0.6692], ["O", 0.3824, 0.1357, 0.85], ["O", 0.9812, 0.4118, 0.8439], ["O", 0.6835, 0.3444, 0.9581], ["Al", 0.5153, 0.298, 0.9412], ["Al", 0.34, 0.6397, 0.6876], ["O", 0.9649, 0.0171, 0.9598], ["O", 0.7128, 0.0069, 0.7005], ["Al", 0.8373, 0.8646, 0.9384], ["Al", 0.9968, 0.4085, 0.8021], ["O", 0.1606, 0.8669, 0.9625], ["Sn", 0.1216, 0.6708, 0.6718], ["O", 0.8664, 0.2278, 0.7994], ["N", 0.7465, 0.2791, 0.7492], ["O", 0.9964, 0.2342, 0.7059], ["Al", 0.8204, 0.5847, 0.8741], ["O", 0.7204, 0.6565, 0.8857], ["O", 0.0358, 0.1715, 0.9075], ["O", 0.2677, 0.7709, 0.9228], ["O", 0.1838, 0.6262, 0.823], ["O", 0.5632, 0.5066, 0.6502], ["Al", 0.7623, 0.9108, 0.7254], ["Al", 0.1795, 0.1851, 0.6652], ["Sn", 0.1248, 0.9352, 0.8867], ["Sn", 0.863, 0.3829, 0.9344], ["N", 0.2922, 0.7313, 0.766], ["O", 0.3961, 0.1408, 0.9605], ["O", 0.0418, 0.019, 0.6527], ["Al", 0.6563, 0.8123, 0.7954], ["Al", 0.351, 0.2935, 0.7243], ["O", 0.6017, 0.311, 0.8008], ["Sn", 0.5608, 0.3097, 0.8458], ["N", 0.0041, 0.5348, 0.9608]]}, "structure_after_r2scan": {"lattice_angstrom": [[9.567, 5.524, 0.0], [-9.567, 5.524, 0.0], [0.0, 0.0, 45.908]], "sites_fractional": [["Ga", 0.9997, 0.5011, 0.6106], ["Ga", 0.1654, 0.8331, 0.609], ["Ga", 0.0026, 0.0048, 0.6111], ["Ga", 0.1633, 0.3373, 0.6123], ["Ga", 0.3296, 0.6679, 0.6122], ["Ga", 0.3374, 0.1743, 0.6112], ["Ga", 0.5056, 0.5022, 0.6118], ["Ga", 0.6621, 0.8351, 0.6119], ["Ga", 0.5065, 0.0077, 0.6118], ["Ga", 0.6681, 0.3386, 0.6085], ["Ga", 0.8326, 0.6771, 0.612], ["Ga", 0.8335, 0.1715, 0.6101], ["N", 0.1663, 0.6658, 0.5959], ["N", 0.3374, 0.0063, 0.5985], ["N", 0.1684, 0.1722, 0.5979], ["N", 0.3352, 0.5014, 0.5994], ["N", 0.4968, 0.8359, 0.5979], ["N", 0.5004, 0.337, 0.596], ["N", 0.6652, 0.6718, 0.597], ["N", 0.8325, 0.0012, 0.5987], ["N", 0.6684, 0.1716, 0.5956], ["N", 0.8354, 0.5096, 0.5981], ["N", 0.9982, 0.8396, 0.596], ["N", 0.0014, 0.3364, 0.5962], ["Ga", 0.1668, 0.6661, 0.5543], ["Ga", 0.3348, 0.0014, 0.5552], ["Ga", 0.1669, 0.1676, 0.555], ["Ga", 0.3337, 0.5001, 0.5557], ["Ga", 0.4992, 0.8335, 0.5552], ["Ga", 0.4997, 0.3339, 0.5541], ["Ga", 0.6666, 0.6674, 0.5548], ["Ga", 0.8331, 0.9996, 0.5552], ["Ga", 0.6666, 0.1668, 0.554], ["Ga", 0.8344, 0.5023, 0.5549], ["Ga", 0.9991, 0.8339, 0.5543], ["Ga", 0.0006, 0.3339, 0.5543], ["N", 0.0, 0.5, 0.5407], ["N", 0.1667, 0.8333, 0.5407], ["N", 0.0, 0.0, 0.5407], ["N", 0.1667, 0.3333, 0.5407], ["N", 0.3333, 0.6667, 0.5407], ["N", 0.3333, 0.1667, 0.5407], ["N", 0.5, 0.5, 0.5407], ["N", 0.6667, 0.8333, 0.5407], ["N", 0.5, 0.0, 0.5407], ["N", 0.6667, 0.3333, 0.5407], ["N", 0.8333, 0.6667, 0.5407], ["N", 0.8333, 0.1667, 0.5407], ["Ga", 0.0, 0.5, 0.498], ["Ga", 0.1667, 0.8333, 0.498], ["Ga", 0.0, 0.0, 0.498], ["Ga", 0.1667, 0.3333, 0.498], ["Ga", 0.3333, 0.6667, 0.498], ["Ga", 0.3333, 0.1667, 0.498], ["Ga", 0.5, 0.5, 0.498], ["Ga", 0.6667, 0.8333, 0.498], ["Ga", 0.5, 0.0, 0.498], ["Ga", 0.6667, 0.3333, 0.498], ["Ga", 0.8333, 0.6667, 0.498], ["Ga", 0.8333, 0.1667, 0.498], ["N", 0.1667, 0.6667, 0.4841], ["N", 0.3333, 1.0, 0.4841], ["N", 0.1667, 0.1667, 0.4841], ["N", 0.3333, 0.5, 0.4841], ["N", 0.5, 0.8333, 0.4841], ["N", 0.5, 0.3333, 0.4841], ["N", 0.6667, 0.6667, 0.4841], ["N", 0.8333, 1.0, 0.4841], ["N", 0.6667, 0.1667, 0.4841], ["N", 0.8333, 0.5, 0.4841], ["N", 0.0, 0.8333, 0.4841], ["N", 1.0, 0.3333, 0.4841], ["Ga", 0.1667, 0.6667, 0.4415], ["Ga", 0.3333, 1.0, 0.4415], ["Ga", 0.1667, 0.1667, 0.4415], ["Ga", 0.3333, 0.5, 0.4415], ["Ga", 0.5, 0.8333, 0.4415], ["Ga", 0.5, 0.3333, 0.4415], ["Ga", 0.6667, 0.6667, 0.4415], ["Ga", 0.8333, 1.0, 0.4415], ["Ga", 0.6667, 0.1667, 0.4415], ["Ga", 0.8333, 0.5, 0.4415], ["Ga", 0.0, 0.8333, 0.4415], ["Ga", 1.0, 0.3333, 0.4415], ["N", 0.0, 0.5, 0.4275], ["N", 0.1667, 0.8333, 0.4275], ["N", 0.0, 0.0, 0.4275], ["N", 0.1667, 0.3333, 0.4275], ["N", 0.3333, 0.6667, 0.4275], ["N", 0.3333, 0.1667, 0.4275], ["N", 0.5, 0.5, 0.4275], ["N", 0.6667, 0.8333, 0.4275], ["N", 0.5, 0.0, 0.4275], ["N", 0.6667, 0.3333, 0.4275], ["N", 0.8333, 0.6667, 0.4275], ["N", 0.8333, 0.1667, 0.4275], ["Ga", 0.0, 0.5, 0.3849], ["Ga", 0.1667, 0.8333, 0.3849], ["Ga", 0.0, 0.0, 0.3849], ["Ga", 0.1667, 0.3333, 0.3849], ["Ga", 0.3333, 0.6667, 0.3849], ["Ga", 0.3333, 0.1667, 0.3849], ["Ga", 0.5, 0.5, 0.3849], ["Ga", 0.6667, 0.8333, 0.3849], ["Ga", 0.5, 0.0, 0.3849], ["Ga", 0.6667, 0.3333, 0.3849], ["Ga", 0.8333, 0.6667, 0.3849], ["Ga", 0.8333, 0.1667, 0.3849], ["N", 0.1667, 0.6667, 0.3709], ["N", 0.3333, 1.0, 0.3709], ["N", 0.1667, 0.1667, 0.3709], ["N", 0.3333, 0.5, 0.3709], ["N", 0.5, 0.8333, 0.3709], ["N", 0.5, 0.3333, 0.3709], ["N", 0.6667, 0.6667, 0.3709], ["N", 0.8333, 1.0, 0.3709], ["N", 0.6667, 0.1667, 0.3709], ["N", 0.8333, 0.5, 0.3709], ["N", 0.0, 0.8333, 0.3709], ["N", 1.0, 0.3333, 0.3709], ["H", 0.3333, 1.0, 0.3487], ["H", 0.1667, 0.1667, 0.3487], ["H", 0.3333, 0.5, 0.3487], ["H", 0.5, 0.8333, 0.3487], ["H", 0.6667, 0.6667, 0.3487], ["H", 0.6667, 0.1667, 0.3487], ["H", 0.8333, 0.5, 0.3487], ["H", 0.0, 0.8333, 0.3487], ["H", 1.0, 0.3333, 0.3487], ["Ga", 0.0026, 0.5026, 0.0004], ["Ga", 0.1692, 0.8339, 0.0017], ["Ga", 0.9973, 0.9963, 0.9993], ["Ga", 0.1651, 0.3278, 0.002], ["Ga", 0.3369, 0.6609, 0.9991], ["Ga", 0.3395, 0.1587, 0.9987], ["Ga", 0.4998, 0.4878, 0.0001], ["Ga", 0.6644, 0.8307, 0.9981], ["Ga", 0.4937, 0.9888, 0.0015], ["Ga", 0.6708, 0.3324, 0.9996], ["Ga", 0.8288, 0.6675, 0.0011], ["Ga", 0.8371, 0.1692, 0.998], ["N", 0.1733, 0.667, 0.0138], ["N", 0.3336, 0.9968, 0.0159], ["N", 0.1696, 0.1601, 0.0127], ["N", 0.3344, 0.4928, 0.014], ["N", 0.5013, 0.8256, 0.0147], ["N", 0.5027, 0.3258, 0.0144], ["N", 0.6599, 0.6619, 0.0132], ["N", 0.8308, 0.9993, 0.0132], ["N", 0.6663, 0.1614, 0.0119], ["N", 0.832, 0.501, 0.0144], ["N", 0.9981, 0.832, 0.0145], ["N", 0.0005, 0.3333, 0.0144], ["Ga", 0.1682, 0.6669, 0.0563], ["Ga", 0.3333, 0.0001, 0.0573], ["Ga", 0.1674, 0.1649, 0.0559], ["Ga", 0.3339, 0.4996, 0.0565], ["Ga", 0.5004, 0.8318, 0.0566], ["Ga", 0.5003, 0.332, 0.0566], ["Ga", 0.6654, 0.6664, 0.0562], ["Ga", 0.8324, 1.0, 0.0558], ["Ga", 0.667, 0.166, 0.0557], ["Ga", 0.8329, 0.5003, 0.0566], ["Ga", 0.9998, 0.8336, 0.0567], ["Ga", 0.9996, 0.3333, 0.0566], ["N", 0.0, 0.5, 0.0705], ["N", 0.1667, 0.8333, 0.0705], ["N", 0.0, 0.0, 0.0705], ["N", 0.1667, 0.3333, 0.0705], ["N", 0.3333, 0.6667, 0.0705], ["N", 0.3333, 0.1667, 0.0705], ["N", 0.5, 0.5, 0.0705], ["N", 0.6667, 0.8333, 0.0705], ["N", 0.5, 0.0, 0.0705], ["N", 0.6667, 0.3333, 0.0705], ["N", 0.8333, 0.6667, 0.0705], ["N", 0.8333, 0.1667, 0.0705], ["Ga", 0.0, 0.5, 0.1131], ["Ga", 0.1667, 0.8333, 0.1131], ["Ga", 0.0, 0.0, 0.1131], ["Ga", 0.1667, 0.3333, 0.1131], ["Ga", 0.3333, 0.6667, 0.1131], ["Ga", 0.3333, 0.1667, 0.1131], ["Ga", 0.5, 0.5, 0.1131], ["Ga", 0.6667, 0.8333, 0.1131], ["Ga", 0.5, 0.0, 0.1131], ["Ga", 0.6667, 0.3333, 0.1131], ["Ga", 0.8333, 0.6667, 0.1131], ["Ga", 0.8333, 0.1667, 0.1131], ["N", 0.1667, 0.6667, 0.1271], ["N", 0.3333, 1.0, 0.1271], ["N", 0.1667, 0.1667, 0.1271], ["N", 0.3333, 0.5, 0.1271], ["N", 0.5, 0.8333, 0.1271], ["N", 0.5, 0.3333, 0.1271], ["N", 0.6667, 0.6667, 0.1271], ["N", 0.8333, 1.0, 0.1271], ["N", 0.6667, 0.1667, 0.1271], ["N", 0.8333, 0.5, 0.1271], ["N", 0.0, 0.8333, 0.1271], ["N", 1.0, 0.3333, 0.1271], ["Ga", 0.1667, 0.6667, 0.1697], ["Ga", 0.3333, 1.0, 0.1697], ["Ga", 0.1667, 0.1667, 0.1697], ["Ga", 0.3333, 0.5, 0.1697], ["Ga", 0.5, 0.8333, 0.1697], ["Ga", 0.5, 0.3333, 0.1697], ["Ga", 0.6667, 0.6667, 0.1697], ["Ga", 0.8333, 1.0, 0.1697], ["Ga", 0.6667, 0.1667, 0.1697], ["Ga", 0.8333, 0.5, 0.1697], ["Ga", 0.0, 0.8333, 0.1697], ["Ga", 1.0, 0.3333, 0.1697], ["N", 0.0, 0.5, 0.1837], ["N", 0.1667, 0.8333, 0.1837], ["N", 0.0, 0.0, 0.1837], ["N", 0.1667, 0.3333, 0.1837], ["N", 0.3333, 0.6667, 0.1837], ["N", 0.3333, 0.1667, 0.1837], ["N", 0.5, 0.5, 0.1837], ["N", 0.6667, 0.8333, 0.1837], ["N", 0.5, 0.0, 0.1837], ["N", 0.6667, 0.3333, 0.1837], ["N", 0.8333, 0.6667, 0.1837], ["N", 0.8333, 0.1667, 0.1837], ["Ga", 0.0, 0.5, 0.2263], ["Ga", 0.1667, 0.8333, 0.2263], ["Ga", 0.0, 0.0, 0.2263], ["Ga", 0.1667, 0.3333, 0.2263], ["Ga", 0.3333, 0.6667, 0.2263], ["Ga", 0.3333, 0.1667, 0.2263], ["Ga", 0.5, 0.5, 0.2263], ["Ga", 0.6667, 0.8333, 0.2263], ["Ga", 0.5, 0.0, 0.2263], ["Ga", 0.6667, 0.3333, 0.2263], ["Ga", 0.8333, 0.6667, 0.2263], ["Ga", 0.8333, 0.1667, 0.2263], ["N", 0.1667, 0.6667, 0.2402], ["N", 0.3333, 1.0, 0.2402], ["N", 0.1667, 0.1667, 0.2402], ["N", 0.3333, 0.5, 0.2402], ["N", 0.5, 0.8333, 0.2402], ["N", 0.5, 0.3333, 0.2402], ["N", 0.6667, 0.6667, 0.2402], ["N", 0.8333, 1.0, 0.2402], ["N", 0.6667, 0.1667, 0.2402], ["N", 0.8333, 0.5, 0.2402], ["N", 0.0, 0.8333, 0.2402], ["N", 1.0, 0.3333, 0.2402], ["H", 0.3333, 1.0, 0.2625], ["H", 0.1667, 0.1667, 0.2625], ["H", 0.3333, 0.5, 0.2625], ["H", 0.5, 0.8333, 0.2625], ["H", 0.6667, 0.6667, 0.2625], ["H", 0.6667, 0.1667, 0.2625], ["H", 0.8333, 0.5, 0.2625], ["H", 0.0, 0.8333, 0.2625], ["H", 1.0, 0.3333, 0.2625], ["O", 0.0245, 0.7838, 0.6981], ["O", 0.6104, 0.7927, 0.7521], ["O", 0.4701, 0.6065, 0.6923], ["O", 0.8328, 0.1961, 0.649], ["O", 0.9337, 0.9477, 0.7239], ["N", 0.1223, 0.8117, 0.6474], ["Al", 0.1363, 0.6541, 0.8971], ["O", 0.6376, 0.5254, 0.7613], ["O", 0.6337, 0.1303, 0.8579], ["O", 0.8873, 0.1454, 0.8548], ["O", 0.7793, 0.9153, 0.905], ["Al", 0.9119, 0.0516, 0.8832], ["O", 0.5441, 0.0421, 0.7532], ["O", 0.5534, 0.479, 0.8416], ["O", 0.985, 0.9598, 0.8624], ["O", 0.0873, 0.9046, 0.7601], ["O", 0.1186, 0.8765, 0.8204], ["O", 0.141, 0.1911, 0.76], ["O", 0.6373, 0.8576, 0.8524], ["Al", 0.3381, 0.7388, 0.8054], ["O", 0.2015, 0.1793, 0.704], ["Al", 0.573, 0.9144, 0.675], ["O", 0.55, 0.1952, 0.6947], ["O", 0.1277, 0.3052, 0.6533], ["N", 0.1524, 0.5611, 0.7038], ["O", 0.2746, 0.0291, 0.9107], ["O", 0.5007, 0.3991, 0.7041], ["O", 0.3372, 0.419, 0.9107], ["O", 0.4878, 0.7056, 0.8999], ["Sn", 0.4716, 0.806, 0.9354], ["Al", 0.9949, 0.8443, 0.6651], ["O", 0.8266, 0.3078, 0.6927], ["Al", 0.1277, 0.042, 0.7824], ["O", 0.4343, 0.2311, 0.7478], ["Al", 0.826, 0.2001, 0.7209], ["Al", 0.1559, 0.4755, 0.8468], ["O", 0.0066, 0.0397, 0.8085], ["Al", 0.5787, 0.965, 0.8369], ["O", 0.9305, 0.525, 0.7966], ["O", 0.6607, 0.8353, 0.9567], ["Al", 0.3336, 0.449, 0.9465], ["Al", 0.0461, 0.1313, 0.7263], ["O", 0.7846, 0.7884, 0.8051], ["O", 0.2995, 0.1077, 0.7953], ["Al", 0.9355, 0.8569, 0.8268], ["O", 0.1687, 0.3195, 0.9611], ["Al", 0.6574, 0.7724, 0.8824], ["N", 0.4179, 0.8267, 0.6983], ["Al", 0.4446, 0.5167, 0.8223], ["O", 0.5477, 0.2653, 0.9059], ["Al", 0.5963, 0.1405, 0.8974], ["O", 0.33, 0.507, 0.8497], ["Al", 0.4352, 0.2738, 0.7853], ["O", 0.4696, 0.6756, 0.8046], ["Sn", 0.5504, 0.5804, 0.73], ["O", 0.8218, 0.73, 0.6514], ["Al", 0.2156, 0.3684, 0.7748], ["O", 0.83, 0.7132, 0.9613], ["O", 0.9717, 0.8433, 0.9176], ["O", 0.7882, 0.2416, 0.9017], ["O", 0.6592, 0.9749, 0.8004], ["O", 0.9367, 0.6224, 0.7435], ["Al", 0.5613, 0.1916, 0.7328], ["O", 0.8181, 0.0767, 0.7488], ["Al", 0.7214, 0.1208, 0.7747], ["O", 0.6461, 0.321, 0.648], ["Al", 0.0686, 0.7036, 0.8336], ["Al", 0.9615, 0.1645, 0.8195], ["O", 0.5606, 0.0319, 0.651], ["O", 0.1839, 0.5364, 0.8844], ["O", 0.3643, 0.3838, 0.7953], ["Al", 0.9795, 0.8068, 0.7328], ["Sn", 0.9899, 0.6987, 0.9425], ["O", 0.7186, 0.7312, 0.7071], ["Al", 0.321, 0.9543, 0.9399], ["O", 0.0924, 0.4324, 0.7681], ["O", 0.7455, 0.4003, 0.8616], ["O", 0.9054, 0.6854, 0.844], ["O", 0.6231, 0.8103, 0.6526], ["Al", 0.6842, 0.2065, 0.6681], ["O", 0.1167, 0.3404, 0.8145], ["Al", 0.3103, 0.999, 0.823], ["Sn", 0.1092, 0.5959, 0.7452], ["Al", 0.0137, 0.1825, 0.9439], ["O", 0.8794, 0.218, 0.9576], ["O", 0.3676, 0.6198, 0.9597], ["O", 0.2949, 0.6566, 0.6516], ["Sn", 0.7721, 0.4601, 0.7692], ["O", 0.3417, 0.4375, 0.7421], ["Sn", 0.4436, 0.8468, 0.7406], ["Al", 0.9775, 0.322, 0.6717], ["O", 0.3451, 0.223, 0.6517], ["Al", 0.6453, 0.6743, 0.6696], ["O", 0.5079, 0.9889, 0.917], ["O", 0.4167, 0.9019, 0.9666], ["Al", 0.8212, 0.276, 0.8624], ["N", 0.9365, 0.5679, 0.9049], ["O", 0.0029, 0.48, 0.6508], ["O", 0.4698, 0.4224, 0.9604], ["Al", 0.3491, 0.5413, 0.8875], ["O", 0.1447, 0.7729, 0.8698], ["N", 0.4017, 0.9024, 0.824], ["Al", 0.5182, 0.3344, 0.6697], ["O", 0.3714, 0.13, 0.8506], ["O", 0.9727, 0.4082, 0.8449], ["O", 0.6772, 0.3407, 0.9582], ["Al", 0.5089, 0.295, 0.9415], ["Al", 0.3366, 0.6422, 0.6881], ["O", 0.9603, 0.0144, 0.9599], ["O", 0.7094, 0.0073, 0.7007], ["Al", 0.8319, 0.8612, 0.9387], ["Al", 0.991, 0.4071, 0.803], ["O", 0.1557, 0.8638, 0.9625], ["Sn", 0.1157, 0.6669, 0.6723], ["O", 0.8599, 0.2259, 0.8002], ["N", 0.7424, 0.2788, 0.7498], ["O", 0.9931, 0.233, 0.7066], ["Al", 0.8111, 0.58, 0.8748], ["O", 0.7119, 0.6517, 0.8868], ["O", 0.0291, 0.1668, 0.9076], ["O", 0.2587, 0.766, 0.923], ["O", 0.1725, 0.619, 0.8231], ["O", 0.5586, 0.5061, 0.6507], ["Al", 0.757, 0.911, 0.7259], ["Al", 0.1778, 0.1832, 0.6658], ["Sn", 0.1175, 0.931, 0.8866], ["Sn", 0.8567, 0.3804, 0.9347], ["N", 0.2853, 0.7314, 0.7668], ["O", 0.3896, 0.1379, 0.9604], ["O", 0.041, 0.0174, 0.653], ["Al", 0.6478, 0.8093, 0.7952], ["Al", 0.3493, 0.2944, 0.7248], ["O", 0.5934, 0.3091, 0.8018], ["Sn", 0.5512, 0.3035, 0.8471], ["N", 0.9983, 0.5317, 0.9608]]}, "definitions": "The barrier for holes is the channel's valence edge less the insulator's, and that for electrons is the insulator's conduction edge less the channel's. By our own rule, the glass's valence edge passes over one filled level for every 20 anions, which in oxides usually puts it 0.2 to 0.7 eV under the highest, and with nitrogen can put it further. Its conduction edge passes over up to as many empty levels that are spread over fewer than ten atoms.", "run_times": ["r²SCAN and HSE06 on the channel's crystal (4 atoms): 11 s on 16 vCPUs (Intel Xeon).", "melt, quench and vibrations of the glass with PET-MAD, 6 runs (126 atoms): 1,376 to 3,179 s each on 4 vCPUs (AMD EPYC, Intel Xeon).", "r²SCAN relaxation of the glass in the DFT code, 6 runs (126 atoms): 186 to 390 s each on 16 vCPUs (Intel Xeon).", "levels of the glass in the DFT code, once with HSE06 and twice with dielectric-dependent PBE0, 6 runs (126 atoms): 310 to 476 s each on 16 vCPUs (Intel Xeon).", "melt and quench of the insulator on the channel with PET-MAD, 10 runs (303 atoms): 723 to 2,277 s each on 16 vCPUs (AMD EPYC, Intel Xeon).", "r²SCAN relaxation of the stack in the DFT code, 10 runs (393 atoms): 369 to 1,063 s each on 16 vCPUs (Intel Xeon)."]}